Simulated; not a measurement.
{"formula": "AuInGeS3", "space_group": "Cmcm", "property": "Seebeck coefficient against doping and temperature", "of": {"carriers": "holes"}, "method": {"name": "Boltzmann equation at a constant relaxation time, on HSE06's bands with spin–orbit coupling, as our own script fitted them to its levels and r²SCAN's", "program": "The DFT code and BoltzTraP2 26.3.1", "known_error": "In our tests on 16 doped crystals with gaps under 1 eV in r²SCAN, it missed 66 measured coefficients by 20 μV/K in the median, and nine in ten by under 70. Our checks add no k-points between the lines that a note describes, so a value can occasionally be off by several times what they show, above all where many bands cross near an edge, as in a supercell."}, "notes": ["Each mass is that of one parabolic band with as many holes and the same conductivity or Seebeck coefficient.", "The values without an axis are for grains of all orientations side by side.", "While one sign of carrier conducts, the coefficient depends on how the relaxation time changes with energy, and not on its length. The second set of values has scattering in proportion to the density of states, which in doped crystals missed measurements by more, nearly always falling short, and sometimes had the wrong sign.", "The highest power factor is sought among the dopings of 10¹⁷ to 10²¹ per cm³ that give the coefficient the carriers' own sign, and leave the Fermi level within 0.5 eV of the gap.", "Doping only moves the Fermi level in the static crystal's bands, which is crude at 10²¹ per cm³. Phonon drag and polarons are left out, and whether the crystal can be so doped or so heated isn't calculated."], "values": {"net_doping_per_cm3": [1e+18, 1e+19, 1e+20, 1e+21], "seebeck_coefficient_microvolt_per_K": {"300 K": [475, 279, 103, 20], "600 K": [552, 355, 164, 45], "900 K": [597, 401, 208, 72]}, "seebeck_coefficient_with_scattering_by_density_of_states_microvolt_per_K": {"300 K": [441, null, 83, -3], "600 K": [521, 324, 135, -5], "900 K": [558, 363, 168, 2]}, "seebeck_coefficient_by_axis_microvolt_per_K": {"a": {"300 K": [null, null, null, 27], "600 K": [null, null, null, 62], "900 K": [null, null, null, 99]}, "b": {"300 K": [null, null, null, 14], "600 K": [null, null, null, 29], "900 K": [null, null, null, 48]}, "c": {"300 K": [null, null, null, 23], "600 K": [null, null, null, 52], "900 K": [null, null, null, null]}}, "conductivity_over_relaxation_time_1e18_per_ohm_m_s": {"300 K": [null, null, null, 35], "600 K": [null, null, null, 34], "900 K": [null, null, null, 32]}, "conductivity_over_relaxation_time_by_axis_1e18_per_ohm_m_s": {"a": {"300 K": [null, null, null, 32], "600 K": [null, null, null, 31], "900 K": [null, null, null, 31]}, "b": {"300 K": [null, null, null, 47], "600 K": [null, null, null, 45], "900 K": [null, null, null, 42]}, "c": {"300 K": [null, null, null, 25], "600 K": [null, null, null, 24], "900 K": [null, null, null, null]}}, "undoped_seebeck_coefficient_microvolt_per_K": {"600 K": null, "900 K": null}, "undoped_seebeck_coefficient_with_scattering_by_density_of_states_microvolt_per_K": {"600 K": null, "900 K": null}, "undoped_seebeck_coefficient_by_axis_microvolt_per_K": {"a": {"600 K": null, "900 K": null}, "b": {"600 K": null, "900 K": null}, "c": {"600 K": null, "900 K": null}}, "undoped_conductivity_over_relaxation_time_1e18_per_ohm_m_s": {"600 K": null, "900 K": 0.003}, "undoped_conductivity_over_relaxation_time_by_axis_1e18_per_ohm_m_s": {"a": {"600 K": 3.7e-05, "900 K": 0.0038}, "b": {"600 K": null, "900 K": null}, "c": {"600 K": null, "900 K": null}}, "undoped_carriers_of_each_sign_per_cm3": {"600 K": 220000000000000.0, "900 K": 2.5e+16}, "fermi_level_below_the_valence_band_top_eV": {"300 K": [-0.08, -0.02, 0.08, 0.41], "600 K": [-0.21, -0.09, 0.06, 0.4], "900 K": [-0.37, -0.18, 0.02, 0.37]}, "conductivity_mass_in_electron_masses": {"300 K": [null, null, null, 0.82], "600 K": [null, null, null, 0.84], "900 K": [null, null, null, 0.89]}, "seebeck_mass_in_electron_masses": {"300 K": [0.87, 0.86, 0.8, 0.67], "600 K": [0.79, 0.79, 0.75, 0.76], "900 K": [0.75, 0.75, 0.74, 0.83]}, "highest_power_factor_over_relaxation_time_1e10_W_per_m_K2_s": {"300 K": null, "600 K": null, "900 K": null}, "doping_at_that_power_factor_per_cm3": {"300 K": null, "600 K": null, "900 K": null}, "seebeck_coefficient_at_that_power_factor_microvolt_per_K": {"300 K": null, "600 K": null, "900 K": null}, "gap_of_these_bands_eV": 1.23}, "structure": {"cell": {"a": 3.762, "b": 13.667, "c": 10.082}, "sites": [["Au", "4c", 0, 0.3369, 0.25], ["In", "4a", 0, 0, 0], ["Ge", "4c", 0, 0.6808, 0.25], ["S", "4c", 0, 0.0597, 0.25], ["S", "8f", 0, 0.3684, 0.0223]], "relaxed_in": "r²SCAN", "starting_structure": "a calculated one from the Open Quantum Materials Database"}, "ground_state": {"method": "r²SCAN", "program": "dft", "energy_above_hull_meV_per_atom": 81, "magnetic_order": "none"}, "notes_on_the_results": {"notes": ["The bands are r²SCAN's, corrected by a fit to HSE06's own levels at 39 k-points. Near the edges the fit misses a point that is left out of it by about 4 meV, on average.", "The bands have a gap of 1.23 eV, against a gap of 0.87 eV in r²SCAN with spin–orbit coupling.", "Within 0.3 eV of their top, the valence bands have maxima at a point near k = (0, 0, 0.25) (2 valleys). Here k is in the reciprocal axes of the conventional cell. Valleys with a barrier of under 15 meV between them count as one. Where two bands cross, the interpolation can make the crossing look like a valley.", "The sums count the calculated bands' states within 1.2 eV of the band edges, with BoltzTraP2's limit on the Fermi function's argument (fd._FD_XMAX) set to 60. For the second set, our script finds the mean squared velocity at each energy in bins of 0.005 meV, on up to eight randomly shifted k-meshes.", "BoltzTraP2 interpolated the bands from 867 k-points that symmetry leaves distinct, and misses further points near the edges by about 2 meV. The crystal's lattice planes lie up to 10.1 Å apart, so each k-point near a band edge was put on a line of 16 across the zone, at right angles to those planes. As a check, the sums were repeated with lines of half as many, and with a Fourier series that is smoother from one line to the next, each time with other random shifts. That changes the given tables of Seebeck coefficients and conductivities by 5% or less, with a coefficient's size taken as at least 86 μV/K and at most 500. Any that it changes by over 5%, or doesn't give, is null, as is an axis's coefficient wherever its conductivity is. So is any mass or power factor that rests on one, or itself changes by over 10%, or whose best doping isn't settled.", "The undoped values hang on the gap, and the coefficient above all on the assumption that electrons and holes have the same relaxation time. At 600 and 900 K they hold only for a perfect crystal, since a real one's defects can outnumber so few carriers. At 300 K so few carriers cross the gap that they aren't given.", "The remaining notes are on the crystal's structure and ground state.", "At its size, the gap in r²SCAN is typically 20 to 40% too narrow, by our tests, and can be under half the real one."]}, "run_times": {"this_property": ["r²SCAN+SOC single point with band energies, 5 runs (12 atoms, 96 k-points): from 20 s (bands at 18 k-points) to 56 s (bands at 115 k-points) on 16 vCPUs (Intel Xeon), summing to 3.0 min.", "Gaussian-process model of a hybrid's correction to the bands, 3 runs: 1 s each on 4 vCPUs (AMD EPYC), summing to 3 s.", "HSE06+SOC single point with band energies, 2 runs (12 atoms, 20 k-points, light settings): 2.6 min (bands at 18 k-points) and 2.9 min (bands at 12 k-points) on 16 vCPUs (Intel Xeon).", "r²SCAN+SOC single point with band energies, 6 runs (12 atoms, 96 k-points, bands at 110 k-points): 91 s to 2.0 min each on 16 vCPUs (Intel Xeon), summing to 11 min.", "BoltzTraP2, band interpolation and Boltzmann transport, 3 runs (12 atoms, 8 bands): from 21 s to 43 s (both of those: 867 irreducible k-points) on 4 vCPUs (AMD EPYC), summing to 98 s.", "BoltzTraP2, band interpolation and search for valleys (12 atoms, 8 bands, 213 irreducible k-points): 11 s on 4 vCPUs (AMD EPYC).", "Together these used 5.2 vCPU-hours."]}}